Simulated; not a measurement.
{"formula": "MgMnCu4Ga2", "space_group": "P4/mmm", "property": "electric field gradients and quadrupole couplings", "method": {"name": "r²SCAN", "program": "dft", "known_error": "In our tests on 74 crystals, none a known magnet or with a U, 83 quadrupole couplings lay typically 10% from the measured ones, but small ones can be far off, and in four salts with nearly degenerate d orbitals Fe's Mössbauer splittings were mostly 1.6 to 3 times too large."}, "notes": ["The gradients are for atoms at rest. Vzz is the tensor's principal value of largest size. A coupling is the size of eQVzz/h, for the isotope's tabulated quadrupole moment Q (Stone, IAEA, INDC(NDS)-0833, 2021). A site's number counts its element's sites in the structure's order.", "The gradients are those of the magnetic state, whose order, uneven filling of the orbitals or slight distortion can give a site a gradient or an asymmetry that the structure's symmetry forbids. Where it makes a site's atoms differ, the largest is given. An NQR line leaves out the hyperfine field of that order, which would split it.", "The remaining notes are on the crystal's structure and ground state.", "r²SCAN can give a metal moments that are too large, or that the real one lacks, and can choose the wrong order."], "caution": "Some of these results are doubtful; see the notes after them.", "values": {"sites": {"Mg": {"Vzz_1e21_V_per_m2": -0.21, "asymmetry": 0.0, "isotope": "25Mg", "quadrupole_coupling_size_MHz": 0.995, "highest_NQR_line_MHz": 0.299}, "Mn": {"Vzz_1e21_V_per_m2": 0.37, "asymmetry": 0.0, "isotope": "55Mn", "quadrupole_coupling_size_MHz": 2.95, "highest_NQR_line_MHz": 0.886}, "Cu": {"Vzz_1e21_V_per_m2": 0.84, "asymmetry": 0.62, "Vzz_axis": "at right angles to c", "isotope": "63Cu", "quadrupole_coupling_size_MHz": 4.46, "highest_NQR_line_MHz": 2.37}, "Ga1": {"Vzz_1e21_V_per_m2": 0.59, "asymmetry": 0.0, "isotope": "69Ga", "quadrupole_coupling_size_MHz": 2.43, "highest_NQR_line_MHz": 1.22}, "Ga2": {"Vzz_1e21_V_per_m2": -1.63, "asymmetry": 0.0, "isotope": "69Ga", "quadrupole_coupling_size_MHz": 6.73, "highest_NQR_line_MHz": 3.36}}}, "structure": {"cell": {"a": 4.261, "c": 5.894}, "sites": [["Mg", "1a", 0, 0, 0], ["Mn", "1d", 0.5, 0.5, 0.5], ["Cu", "4i", 0, 0.5, 0.2595], ["Ga", "1b", 0, 0, 0.5], ["Ga", "1c", 0.5, 0.5, 0]], "relaxed_in": "r²SCAN", "starting_structure": "a calculated one from the Open Quantum Materials Database"}, "ground_state": {"method": "r²SCAN", "program": "dft", "energy_above_hull_meV_per_atom": 56, "magnetic_order": "ferromagnetic"}, "notes_on_the_results": {"notes": ["By Löwdin's projections, Cu's d orbitals hold 9.76 electrons, and dxy + dx²−y² − (dxz + dyz)/2 − dz² is −0.01, with z along the axis of Vzz. These counts move charge from anions to cations, so they compare only between sites with like neighbours, and to about 0.03 electron. A positive imbalance makes Vzz more positive, but uneven p orbitals, which aren't counted, often outweigh it.", "At Mg, Mn, Ga1 and Ga2, a coarser mesh of k-points may change the gradient by up to a quarter, or by 0.04 × 10²¹ V/m² where it is small."]}, "run_times": {"this_property": ["r²SCAN single point with electric field gradients, 2 runs (8 atoms, spin-polarised): 25 s (1,694 k-points) and 32 s (3,600 k-points) on 16 vCPUs (AMD EPYC).", "r²SCAN single point (8 atoms, 864 k-points, spin-polarised): 82 s on 4 vCPUs (Intel Xeon).", "Together these used 21 vCPU-minutes."]}}